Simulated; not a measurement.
{"material": "amorphous Y₀.₇Ti₀.₃O₁.₄₁N₀.₁₆ on GaN", "family": "amorphous insulators on GaN and silicon carbide", "design": {"channel": "GaN", "host": "Y", "guest": "Ti", "share": 0.3, "nitrogen": 0.1}, "what": "one periodic stack of amorphous Y₀.₇Ti₀.₃O₁.₄₁N₀.₁₆ and GaN(0001), with two interfaces", "formula": "Ga120Ti12Y29H18N127O66", "method": "Quenched from the melt with the learned potential PET-MAD, and partly relaxed in r²SCAN with the channel's inner planes held. The barriers use this stack's line-up, HSE06 edges for the channel, and dielectric-dependent PBE0 edges for the vibrating glass. The channel is two mirrored halves, whose backs are capped with hydrogen and face each other across a gap.", "check_against_measurements": {"summary": "Barriers for holes were compared with 18 photoemission values from three groups, mostly of simple oxides on GaN. A change of insulator within one group's values was 0.63 eV off, against 1.03 eV for predicting no change, but among the metal oxides alone it was hardly better than predicting no change. Barriers for electrons failed the same check (1.6 eV off, no better than no change), and oxynitrides, the interface's own dipole and the other properties are unchecked.", "properties": {"barrier for holes": {"bar": "missed, with an error in a change of 0.63 eV, where 0.5 was allowed and predicting no change gives 1.03", "least_change_taken_as_resolved": "0.65 eV"}}, "failed": {"barrier for electrons": "an error in a change of 1.63 eV, against a bar of 0.50 and 1.60 for predicting no change"}}, "known_limit": "Against 12 measured cases on GaN and SiC, ten of this method's conduction edges were within about 0.8 eV, as often high as low. MgO's was about 3 eV too low, and that of an oxide of Al and Ti 1.5 eV too high. So a change in the barrier for electrons between insulators was no better than predicting none.", "caveats": ["By our own rule, a cell is partly crystallised if its cations' strongest Bragg peak is over half a perfect crystal's. Glassy ones have 0.15 to 0.4 of it, and some lie between.", "The hybrid's gaps of these glasses can miss those of real films by about 2 eV either way. Silica's is 9.9 eV against a measured 8.9 (Afanas'ev and Stesmans, 2000), and MgO's barriers on GaN are 2.3 eV for holes and 0.1 for electrons, against a measured 1.2 and 2.8 (Supardan and colleagues, 2019)."], "quench_ps": 13.8, "partly_crystallised": false, "strongest_bragg_peak_of_the_cations": 0.24, "barriers_ev": {"electrons": 1.646, "holes": 0.057}, "r2scan_gap_at_one_k_point_ev": 1.687, "largest_force_left_ev_angstrom": 0.355, "structure_from_learned_potential": {"lattice_angstrom": [[9.567, 5.524, 0.0], [-9.567, 5.524, 0.0], [0.0, 0.0, 47.446]], "sites_fractional": [["Ga", 0.0032, 0.5058, 0.5898], ["Ga", 0.17, 0.8367, 0.5819], ["Ga", 0.0002, 0.999, 0.5908], ["Ga", 0.1671, 0.3356, 0.5898], ["Ga", 0.3393, 0.6709, 0.5912], ["Ga", 0.3275, 0.1667, 0.5918], ["Ga", 0.5013, 0.5049, 0.5942], ["Ga", 0.6659, 0.8369, 0.5937], ["Ga", 0.5045, 0.0046, 0.5937], ["Ga", 0.6674, 0.3359, 0.5897], ["Ga", 0.8298, 0.6649, 0.592], ["Ga", 0.8352, 0.1722, 0.5919], ["N", 0.1715, 0.6694, 0.5771], ["N", 0.3374, 0.0048, 0.5777], ["N", 0.1643, 0.1664, 0.5768], ["N", 0.3368, 0.5038, 0.5781], ["N", 0.5026, 0.838, 0.578], ["N", 0.4981, 0.3355, 0.5791], ["N", 0.6661, 0.6703, 0.5788], ["N", 0.8337, 0.0033, 0.5791], ["N", 0.6674, 0.1686, 0.5778], ["N", 0.8343, 0.5031, 0.577], ["N", 0.9989, 0.8307, 0.5769], ["N", 0.9998, 0.3371, 0.5773], ["Ga", 0.1675, 0.6647, 0.5352], ["Ga", 0.3373, 0.0036, 0.5358], ["Ga", 0.1665, 0.1665, 0.5363], ["Ga", 0.3347, 0.5005, 0.5369], ["Ga", 0.5011, 0.8343, 0.5371], ["Ga", 0.4997, 0.3346, 0.5373], ["Ga", 0.6658, 0.6671, 0.5375], ["Ga", 0.8325, 0.0002, 0.5373], ["Ga", 0.6669, 0.1666, 0.5368], ["Ga", 0.8332, 0.5006, 0.5363], ["Ga", 0.9972, 0.8327, 0.5354], ["Ga", 0.9993, 0.3328, 0.5364], ["N", 0.0, 0.5, 0.5231], ["N", 0.1667, 0.8333, 0.5231], ["N", 0.0, 0.0, 0.5231], ["N", 0.1667, 0.3333, 0.5231], ["N", 0.3333, 0.6667, 0.5231], ["N", 0.3333, 0.1667, 0.5231], ["N", 0.5, 0.5, 0.5231], ["N", 0.6667, 0.8333, 0.5231], ["N", 0.5, 0.0, 0.5231], ["N", 0.6667, 0.3333, 0.5231], ["N", 0.8333, 0.6667, 0.5231], ["N", 0.8333, 0.1667, 0.5231], ["Ga", 0.0, 0.5, 0.4819], ["Ga", 0.1667, 0.8333, 0.4819], ["Ga", 0.0, 0.0, 0.4819], ["Ga", 0.1667, 0.3333, 0.4819], ["Ga", 0.3333, 0.6667, 0.4819], ["Ga", 0.3333, 0.1667, 0.4819], ["Ga", 0.5, 0.5, 0.4819], ["Ga", 0.6667, 0.8333, 0.4819], ["Ga", 0.5, 0.0, 0.4819], ["Ga", 0.6667, 0.3333, 0.4819], ["Ga", 0.8333, 0.6667, 0.4819], ["Ga", 0.8333, 0.1667, 0.4819], ["N", 0.1667, 0.6667, 0.4684], ["N", 0.3333, 1.0, 0.4684], ["N", 0.1667, 0.1667, 0.4684], ["N", 0.3333, 0.5, 0.4684], ["N", 0.5, 0.8333, 0.4684], ["N", 0.5, 0.3333, 0.4684], ["N", 0.6667, 0.6667, 0.4684], ["N", 0.8333, 1.0, 0.4684], ["N", 0.6667, 0.1667, 0.4684], ["N", 0.8333, 0.5, 0.4684], ["N", 0.0, 0.8333, 0.4684], ["N", 1.0, 0.3333, 0.4684], ["Ga", 0.1667, 0.6667, 0.4271], ["Ga", 0.3333, 1.0, 0.4271], ["Ga", 0.1667, 0.1667, 0.4271], ["Ga", 0.3333, 0.5, 0.4271], ["Ga", 0.5, 0.8333, 0.4271], ["Ga", 0.5, 0.3333, 0.4271], ["Ga", 0.6667, 0.6667, 0.4271], ["Ga", 0.8333, 1.0, 0.4271], ["Ga", 0.6667, 0.1667, 0.4271], ["Ga", 0.8333, 0.5, 0.4271], ["Ga", 0.0, 0.8333, 0.4271], ["Ga", 1.0, 0.3333, 0.4271], ["N", 0.0, 0.5, 0.4137], ["N", 0.1667, 0.8333, 0.4137], ["N", 0.0, 0.0, 0.4137], ["N", 0.1667, 0.3333, 0.4137], ["N", 0.3333, 0.6667, 0.4137], ["N", 0.3333, 0.1667, 0.4137], ["N", 0.5, 0.5, 0.4137], ["N", 0.6667, 0.8333, 0.4137], ["N", 0.5, 0.0, 0.4137], ["N", 0.6667, 0.3333, 0.4137], ["N", 0.8333, 0.6667, 0.4137], ["N", 0.8333, 0.1667, 0.4137], ["Ga", 0.0, 0.5, 0.3724], ["Ga", 0.1667, 0.8333, 0.3724], ["Ga", 0.0, 0.0, 0.3724], ["Ga", 0.1667, 0.3333, 0.3724], ["Ga", 0.3333, 0.6667, 0.3724], ["Ga", 0.3333, 0.1667, 0.3724], ["Ga", 0.5, 0.5, 0.3724], ["Ga", 0.6667, 0.8333, 0.3724], ["Ga", 0.5, 0.0, 0.3724], ["Ga", 0.6667, 0.3333, 0.3724], ["Ga", 0.8333, 0.6667, 0.3724], ["Ga", 0.8333, 0.1667, 0.3724], ["N", 0.1667, 0.6667, 0.3589], ["N", 0.3333, 1.0, 0.3589], ["N", 0.1667, 0.1667, 0.3589], ["N", 0.3333, 0.5, 0.3589], ["N", 0.5, 0.8333, 0.3589], ["N", 0.5, 0.3333, 0.3589], ["N", 0.6667, 0.6667, 0.3589], ["N", 0.8333, 1.0, 0.3589], ["N", 0.6667, 0.1667, 0.3589], ["N", 0.8333, 0.5, 0.3589], ["N", 0.0, 0.8333, 0.3589], ["N", 1.0, 0.3333, 0.3589], ["H", 0.3333, 1.0, 0.3374], ["H", 0.1667, 0.1667, 0.3374], ["H", 0.3333, 0.5, 0.3374], ["H", 0.5, 0.8333, 0.3374], ["H", 0.6667, 0.6667, 0.3374], ["H", 0.6667, 0.1667, 0.3374], ["H", 0.8333, 0.5, 0.3374], ["H", 0.0, 0.8333, 0.3374], ["H", 1.0, 0.3333, 0.3374], ["Ga", 0.9998, 0.5024, 0.0004], ["Ga", 0.1606, 0.8322, 0.0014], ["Ga", 0.997, 0.9964, 0.9964], ["Ga", 0.1653, 0.3337, 0.9938], ["Ga", 0.332, 0.6695, 0.0008], ["Ga", 0.332, 0.1675, 0.0066], ["Ga", 0.4998, 0.5097, 0.9981], ["Ga", 0.6702, 0.8362, 0.0016], ["Ga", 0.5021, 0.0002, 0.999], ["Ga", 0.6668, 0.3386, 0.0018], ["Ga", 0.8351, 0.6682, 0.0017], ["Ga", 0.8333, 0.1644, 0.0019], ["N", 0.1655, 0.6682, 0.0145], ["N", 0.3341, 0.0003, 0.0132], ["N", 0.1631, 0.1661, 0.0112], ["N", 0.329, 0.4981, 0.0118], ["N", 0.5014, 0.8362, 0.0139], ["N", 0.4971, 0.3388, 0.0134], ["N", 0.6668, 0.6672, 0.0141], ["N", 0.8377, 0.0012, 0.0145], ["N", 0.6666, 0.1695, 0.0134], ["N", 0.8332, 0.5006, 0.0146], ["N", 0.9975, 0.837, 0.0147], ["N", 0.0021, 0.334, 0.0125], ["Ga", 0.1666, 0.6664, 0.0551], ["Ga", 0.3337, 0.9984, 0.0553], ["Ga", 0.1631, 0.1666, 0.0541], ["Ga", 0.3321, 0.4988, 0.0535], ["Ga", 0.5002, 0.8336, 0.0548], ["Ga", 0.5009, 0.3359, 0.0554], ["Ga", 0.6666, 0.6666, 0.0549], ["Ga", 0.8345, 0.9998, 0.055], ["Ga", 0.6668, 0.1666, 0.0547], ["Ga", 0.8343, 0.5006, 0.0553], ["Ga", 0.9994, 0.8345, 0.055], ["Ga", 0.0013, 0.3339, 0.0539], ["N", 0.0, 0.5, 0.0682], ["N", 0.1667, 0.8333, 0.0682], ["N", 0.0, 0.0, 0.0682], ["N", 0.1667, 0.3333, 0.0682], ["N", 0.3333, 0.6667, 0.0682], ["N", 0.3333, 0.1667, 0.0682], ["N", 0.5, 0.5, 0.0682], ["N", 0.6667, 0.8333, 0.0682], ["N", 0.5, 0.0, 0.0682], ["N", 0.6667, 0.3333, 0.0682], ["N", 0.8333, 0.6667, 0.0682], ["N", 0.8333, 0.1667, 0.0682], ["Ga", 0.0, 0.5, 0.1095], ["Ga", 0.1667, 0.8333, 0.1095], ["Ga", 0.0, 0.0, 0.1095], ["Ga", 0.1667, 0.3333, 0.1095], ["Ga", 0.3333, 0.6667, 0.1095], ["Ga", 0.3333, 0.1667, 0.1095], ["Ga", 0.5, 0.5, 0.1095], ["Ga", 0.6667, 0.8333, 0.1095], ["Ga", 0.5, 0.0, 0.1095], ["Ga", 0.6667, 0.3333, 0.1095], ["Ga", 0.8333, 0.6667, 0.1095], ["Ga", 0.8333, 0.1667, 0.1095], ["N", 0.1667, 0.6667, 0.123], ["N", 0.3333, 1.0, 0.123], ["N", 0.1667, 0.1667, 0.123], ["N", 0.3333, 0.5, 0.123], ["N", 0.5, 0.8333, 0.123], ["N", 0.5, 0.3333, 0.123], ["N", 0.6667, 0.6667, 0.123], ["N", 0.8333, 1.0, 0.123], ["N", 0.6667, 0.1667, 0.123], ["N", 0.8333, 0.5, 0.123], ["N", 0.0, 0.8333, 0.123], ["N", 1.0, 0.3333, 0.123], ["Ga", 0.1667, 0.6667, 0.1642], ["Ga", 0.3333, 1.0, 0.1642], ["Ga", 0.1667, 0.1667, 0.1642], ["Ga", 0.3333, 0.5, 0.1642], ["Ga", 0.5, 0.8333, 0.1642], ["Ga", 0.5, 0.3333, 0.1642], ["Ga", 0.6667, 0.6667, 0.1642], ["Ga", 0.8333, 1.0, 0.1642], ["Ga", 0.6667, 0.1667, 0.1642], ["Ga", 0.8333, 0.5, 0.1642], ["Ga", 0.0, 0.8333, 0.1642], ["Ga", 1.0, 0.3333, 0.1642], ["N", 0.0, 0.5, 0.1777], ["N", 0.1667, 0.8333, 0.1777], ["N", 0.0, 0.0, 0.1777], ["N", 0.1667, 0.3333, 0.1777], ["N", 0.3333, 0.6667, 0.1777], ["N", 0.3333, 0.1667, 0.1777], ["N", 0.5, 0.5, 0.1777], ["N", 0.6667, 0.8333, 0.1777], ["N", 0.5, 0.0, 0.1777], ["N", 0.6667, 0.3333, 0.1777], ["N", 0.8333, 0.6667, 0.1777], ["N", 0.8333, 0.1667, 0.1777], ["Ga", 0.0, 0.5, 0.219], ["Ga", 0.1667, 0.8333, 0.219], ["Ga", 0.0, 0.0, 0.219], ["Ga", 0.1667, 0.3333, 0.219], ["Ga", 0.3333, 0.6667, 0.219], ["Ga", 0.3333, 0.1667, 0.219], ["Ga", 0.5, 0.5, 0.219], ["Ga", 0.6667, 0.8333, 0.219], ["Ga", 0.5, 0.0, 0.219], ["Ga", 0.6667, 0.3333, 0.219], ["Ga", 0.8333, 0.6667, 0.219], ["Ga", 0.8333, 0.1667, 0.219], ["N", 0.1667, 0.6667, 0.2325], ["N", 0.3333, 1.0, 0.2325], ["N", 0.1667, 0.1667, 0.2325], ["N", 0.3333, 0.5, 0.2325], ["N", 0.5, 0.8333, 0.2325], ["N", 0.5, 0.3333, 0.2325], ["N", 0.6667, 0.6667, 0.2325], ["N", 0.8333, 1.0, 0.2325], ["N", 0.6667, 0.1667, 0.2325], ["N", 0.8333, 0.5, 0.2325], ["N", 0.0, 0.8333, 0.2325], ["N", 1.0, 0.3333, 0.2325], ["H", 0.3333, 1.0, 0.2539], ["H", 0.1667, 0.1667, 0.2539], ["H", 0.3333, 0.5, 0.2539], ["H", 0.5, 0.8333, 0.2539], ["H", 0.6667, 0.6667, 0.2539], ["H", 0.6667, 0.1667, 0.2539], ["H", 0.8333, 0.5, 0.2539], ["H", 0.0, 0.8333, 0.2539], ["H", 1.0, 0.3333, 0.2539], ["O", 0.4864, 0.2127, 0.6946], ["O", 0.7363, 0.9863, 0.853], ["Ti", 0.9812, 0.2712, 0.7146], ["O", 0.5229, 0.5529, 0.96], ["O", 0.7931, 0.1279, 0.7104], ["Ti", 0.1674, 0.7087, 0.8345], ["O", 0.2194, 0.1092, 0.881], ["Y", 0.191, 0.0602, 0.8349], ["O", 0.9011, 0.9135, 0.7407], ["O", 0.128, 0.4889, 0.9092], ["O", 0.2643, 0.8061, 0.7278], ["O", 0.3978, 0.1137, 0.8077], ["O", 0.4367, 0.1773, 0.9219], ["O", 0.8302, 0.9214, 0.6783], ["Ti", 0.3943, 0.8434, 0.6512], ["O", 0.0469, 0.3925, 0.8158], ["O", 0.8378, 0.3988, 0.6793], ["O", 0.0147, 0.9759, 0.6283], ["O", 0.835, 0.1988, 0.6318], ["O", 0.2343, 0.8374, 0.6653], ["Y", 0.3064, 0.268, 0.7195], ["O", 0.6931, 0.9217, 0.9108], ["Y", 0.3073, 0.981, 0.8947], ["O", 0.9621, 0.9505, 0.8428], ["O", 0.2505, 0.6134, 0.8499], ["Y", 0.0342, 0.813, 0.6515], ["Ti", 0.9744, 0.8136, 0.9396], ["N", 0.9461, 0.4041, 0.7329], ["Ti", 0.2849, 0.5745, 0.8873], ["Y", 0.1832, 0.2463, 0.9074], ["O", 0.0989, 0.8158, 0.9125], ["Y", 0.6693, 0.5353, 0.9359], ["O", 0.8341, 0.1412, 0.963], ["O", 0.828, 0.2709, 0.851], ["O", 0.6842, 0.3487, 0.6291], ["Ti", 0.8515, 0.3722, 0.6436], ["O", 0.7832, 0.3697, 0.7955], ["Y", 0.0554, 0.6201, 0.7101], ["O", 0.4542, 0.4014, 0.75], ["O", 0.5797, 0.1179, 0.7501], ["O", 0.1289, 0.8227, 0.964], ["Y", 0.7068, 0.1074, 0.8839], ["Y", 0.5114, 0.2515, 0.7712], ["O", 0.006, 0.6629, 0.7568], ["O", 0.5128, 0.0267, 0.9605], ["Y", 0.168, 0.6808, 0.9372], ["Y", 0.1217, 0.1563, 0.6555], ["O", 0.0028, 0.5222, 0.6289], ["Ti", 0.5786, 0.1905, 0.9415], ["Ti", 0.9464, 0.8992, 0.704], ["O", 0.835, 0.6738, 0.6304], ["N", 0.9783, 0.9728, 0.9555], ["Y", 0.2754, 0.4883, 0.6594], ["Y", 0.9621, 0.328, 0.9362], ["Y", 0.6828, 0.9926, 0.7595], ["Y", 0.2022, 0.8625, 0.768], ["O", 0.6854, 0.8561, 0.9633], ["Y", 0.695, 0.2694, 0.7147], ["Y", 0.9097, 0.1287, 0.8279], ["Y", 0.4602, 0.9765, 0.8266], ["Y", 0.5064, 0.7404, 0.9342], ["Ti", 0.216, 0.4067, 0.8297], ["O", 0.2185, 0.3756, 0.8685], ["Y", 0.6906, 0.6971, 0.6598], ["N", 0.9129, 0.7231, 0.6919], ["O", 0.5442, 0.6284, 0.697], ["O", 0.5085, 0.5096, 0.6337], ["O", 0.3374, 0.6771, 0.6305], ["O", 0.7362, 0.2512, 0.9196], ["O", 0.05, 0.2922, 0.6796], ["O", 0.5024, 0.8914, 0.6848], ["O", 0.2324, 0.8819, 0.8509], ["O", 0.5011, 0.0439, 0.8705], ["Ti", 0.8737, 0.4733, 0.7613], ["N", 0.5063, 0.001, 0.633], ["O", 0.3227, 0.3317, 0.676], ["O", 0.0792, 0.9253, 0.7944], ["O", 0.9525, 0.1457, 0.9106], ["O", 0.8747, 0.0849, 0.7843], ["O", 0.6609, 0.8426, 0.6326], ["O", 0.1486, 0.2198, 0.8164], ["O", 0.5566, 0.7589, 0.7523], ["O", 0.1498, 0.3156, 0.9552], ["O", 0.3732, 0.5087, 0.8124], ["O", 0.697, 0.7077, 0.8388], ["Y", 0.485, 0.3079, 0.653], ["O", 0.3407, 0.7521, 0.9045], ["Y", 0.318, 0.9927, 0.7022], ["Y", 0.5618, 0.7045, 0.8031], ["N", 0.9737, 0.6107, 0.8311], ["O", 0.1631, 0.3347, 0.6276], ["O", 0.2256, 0.5791, 0.6953], ["O", 0.8126, 0.7372, 0.9139], ["O", 0.8436, 0.6587, 0.9629], ["Y", 0.7892, 0.8455, 0.8733], ["Ti", 0.8307, 0.0006, 0.9409], ["Ti", 0.9001, 0.4158, 0.8259], ["O", 0.3383, 0.699, 0.9629], ["O", 0.6427, 0.351, 0.9632], ["O", 0.3119, 0.1605, 0.6302], ["O", 0.2722, 0.7844, 0.8028], ["N", 0.7142, 0.4358, 0.7436], ["N", 0.132, 0.017, 0.6908], ["Y", 0.6483, 0.6041, 0.7394], ["O", 0.5827, 0.9172, 0.8005], ["Y", 0.8814, 0.7462, 0.8135], ["O", 0.7188, 0.6704, 0.7824], ["Y", 0.7144, 0.0193, 0.6623], ["Y", 0.0509, 0.0768, 0.7679], ["Y", 0.4198, 0.7202, 0.716], ["O", 0.2861, 0.0859, 0.7464], ["O", 0.0025, 0.5044, 0.9619], ["O", 0.4289, 0.5637, 0.9034], ["O", 0.1051, 0.2386, 0.7353]]}, "structure_after_r2scan": {"lattice_angstrom": [[9.567, 5.524, 0.0], [-9.567, 5.524, 0.0], [0.0, 0.0, 47.446]], "sites_fractional": [["Ga", 0.9974, 0.5, 0.5919], ["Ga", 0.168, 0.8348, 0.5824], ["Ga", 0.9999, 0.99, 0.5921], ["Ga", 0.1629, 0.3294, 0.5924], ["Ga", 0.3377, 0.6669, 0.5917], ["Ga", 0.3264, 0.1629, 0.5921], ["Ga", 0.4973, 0.4958, 0.5937], ["Ga", 0.6635, 0.8352, 0.5936], ["Ga", 0.5007, 0.0013, 0.5937], ["Ga", 0.6633, 0.3306, 0.5886], ["Ga", 0.8246, 0.6591, 0.5902], ["Ga", 0.8322, 0.1649, 0.5904], ["N", 0.1671, 0.6647, 0.5785], ["N", 0.3348, 0.002, 0.5772], ["N", 0.1611, 0.1619, 0.5778], ["N", 0.3319, 0.4974, 0.5787], ["N", 0.4995, 0.8347, 0.5779], ["N", 0.495, 0.3303, 0.578], ["N", 0.6603, 0.6659, 0.5786], ["N", 0.8347, 0.9977, 0.5791], ["N", 0.6649, 0.1637, 0.577], ["N", 0.8319, 0.4975, 0.5766], ["N", 0.9953, 0.8245, 0.5761], ["N", 0.9991, 0.3348, 0.5781], ["Ga", 0.1668, 0.6638, 0.5361], ["Ga", 0.3368, 0.0034, 0.5359], ["Ga", 0.1659, 0.1664, 0.5371], ["Ga", 0.3336, 0.4992, 0.5375], ["Ga", 0.5007, 0.8341, 0.5373], ["Ga", 0.499, 0.3337, 0.537], ["Ga", 0.6645, 0.6666, 0.5374], ["Ga", 0.8331, 0.9992, 0.5374], ["Ga", 0.6663, 0.1657, 0.5365], ["Ga", 0.8335, 0.4999, 0.5362], ["Ga", 0.9973, 0.8325, 0.5353], ["Ga", 0.0002, 0.3334, 0.537], ["N", 0.0, 0.5, 0.5231], ["N", 0.1667, 0.8333, 0.5231], ["N", 0.0, 0.0, 0.5231], ["N", 0.1667, 0.3333, 0.5231], ["N", 0.3333, 0.6667, 0.5231], ["N", 0.3333, 0.1667, 0.5231], ["N", 0.5, 0.5, 0.5231], ["N", 0.6667, 0.8333, 0.5231], ["N", 0.5, 0.0, 0.5231], ["N", 0.6667, 0.3333, 0.5231], ["N", 0.8333, 0.6667, 0.5231], ["N", 0.8333, 0.1667, 0.5231], ["Ga", 0.0, 0.5, 0.4819], ["Ga", 0.1667, 0.8333, 0.4819], ["Ga", 0.0, 0.0, 0.4819], ["Ga", 0.1667, 0.3333, 0.4819], ["Ga", 0.3333, 0.6667, 0.4819], ["Ga", 0.3333, 0.1667, 0.4819], ["Ga", 0.5, 0.5, 0.4819], ["Ga", 0.6667, 0.8333, 0.4819], ["Ga", 0.5, 0.0, 0.4819], ["Ga", 0.6667, 0.3333, 0.4819], ["Ga", 0.8333, 0.6667, 0.4819], ["Ga", 0.8333, 0.1667, 0.4819], ["N", 0.1667, 0.6667, 0.4684], ["N", 0.3333, 1.0, 0.4684], ["N", 0.1667, 0.1667, 0.4684], ["N", 0.3333, 0.5, 0.4684], ["N", 0.5, 0.8333, 0.4684], ["N", 0.5, 0.3333, 0.4684], ["N", 0.6667, 0.6667, 0.4684], ["N", 0.8333, 1.0, 0.4684], ["N", 0.6667, 0.1667, 0.4684], ["N", 0.8333, 0.5, 0.4684], ["N", 0.0, 0.8333, 0.4684], ["N", 1.0, 0.3333, 0.4684], ["Ga", 0.1667, 0.6667, 0.4271], ["Ga", 0.3333, 1.0, 0.4271], ["Ga", 0.1667, 0.1667, 0.4271], ["Ga", 0.3333, 0.5, 0.4271], ["Ga", 0.5, 0.8333, 0.4271], ["Ga", 0.5, 0.3333, 0.4271], ["Ga", 0.6667, 0.6667, 0.4271], ["Ga", 0.8333, 1.0, 0.4271], ["Ga", 0.6667, 0.1667, 0.4271], ["Ga", 0.8333, 0.5, 0.4271], ["Ga", 0.0, 0.8333, 0.4271], ["Ga", 1.0, 0.3333, 0.4271], ["N", 0.0, 0.5, 0.4137], ["N", 0.1667, 0.8333, 0.4137], ["N", 0.0, 0.0, 0.4137], ["N", 0.1667, 0.3333, 0.4137], ["N", 0.3333, 0.6667, 0.4137], ["N", 0.3333, 0.1667, 0.4137], ["N", 0.5, 0.5, 0.4137], ["N", 0.6667, 0.8333, 0.4137], ["N", 0.5, 0.0, 0.4137], ["N", 0.6667, 0.3333, 0.4137], ["N", 0.8333, 0.6667, 0.4137], ["N", 0.8333, 0.1667, 0.4137], ["Ga", 0.0, 0.5, 0.3724], ["Ga", 0.1667, 0.8333, 0.3724], ["Ga", 0.0, 0.0, 0.3724], ["Ga", 0.1667, 0.3333, 0.3724], ["Ga", 0.3333, 0.6667, 0.3724], ["Ga", 0.3333, 0.1667, 0.3724], ["Ga", 0.5, 0.5, 0.3724], ["Ga", 0.6667, 0.8333, 0.3724], ["Ga", 0.5, 0.0, 0.3724], ["Ga", 0.6667, 0.3333, 0.3724], ["Ga", 0.8333, 0.6667, 0.3724], ["Ga", 0.8333, 0.1667, 0.3724], ["N", 0.1667, 0.6667, 0.3589], ["N", 0.3333, 1.0, 0.3589], ["N", 0.1667, 0.1667, 0.3589], ["N", 0.3333, 0.5, 0.3589], ["N", 0.5, 0.8333, 0.3589], ["N", 0.5, 0.3333, 0.3589], ["N", 0.6667, 0.6667, 0.3589], ["N", 0.8333, 1.0, 0.3589], ["N", 0.6667, 0.1667, 0.3589], ["N", 0.8333, 0.5, 0.3589], ["N", 0.0, 0.8333, 0.3589], ["N", 1.0, 0.3333, 0.3589], ["H", 0.3333, 1.0, 0.3374], ["H", 0.1667, 0.1667, 0.3374], ["H", 0.3333, 0.5, 0.3374], ["H", 0.5, 0.8333, 0.3374], ["H", 0.6667, 0.6667, 0.3374], ["H", 0.6667, 0.1667, 0.3374], ["H", 0.8333, 0.5, 0.3374], ["H", 0.0, 0.8333, 0.3374], ["H", 1.0, 0.3333, 0.3374], ["Ga", 0.0005, 0.5007, 0.9999], ["Ga", 0.1615, 0.8315, 0.0014], ["Ga", 0.0002, 0.9972, 0.9959], ["Ga", 0.1672, 0.3341, 0.9937], ["Ga", 0.3325, 0.6693, 0.0019], ["Ga", 0.334, 0.1682, 0.0063], ["Ga", 0.5005, 0.511, 0.9987], ["Ga", 0.6746, 0.8384, 0.0025], ["Ga", 0.5044, 0.0012, 0.9987], ["Ga", 0.6674, 0.3386, 0.0007], ["Ga", 0.8359, 0.6679, 0.0016], ["Ga", 0.8367, 0.1664, 0.0009], ["N", 0.1647, 0.6673, 0.0148], ["N", 0.3357, 0.0004, 0.0129], ["N", 0.1652, 0.1668, 0.0113], ["N", 0.3295, 0.4978, 0.0124], ["N", 0.5045, 0.8378, 0.014], ["N", 0.4993, 0.3395, 0.0133], ["N", 0.669, 0.6681, 0.0145], ["N", 0.8422, 0.0045, 0.0145], ["N", 0.6689, 0.1707, 0.0129], ["N", 0.834, 0.4998, 0.0141], ["N", 0.9984, 0.837, 0.0145], ["N", 0.0046, 0.3345, 0.0125], ["Ga", 0.1658, 0.6661, 0.0551], ["Ga", 0.3339, 0.9984, 0.055], ["Ga", 0.1632, 0.1667, 0.0539], ["Ga", 0.3318, 0.4983, 0.0537], ["Ga", 0.5007, 0.8341, 0.0548], ["Ga", 0.5014, 0.3362, 0.0551], ["Ga", 0.6669, 0.6667, 0.055], ["Ga", 0.8354, 0.0008, 0.0548], ["Ga", 0.6674, 0.167, 0.0543], ["Ga", 0.8343, 0.5003, 0.0549], ["Ga", 0.9992, 0.8346, 0.0548], ["Ga", 0.0017, 0.3339, 0.0537], ["N", 0.0, 0.5, 0.0682], ["N", 0.1667, 0.8333, 0.0682], ["N", 0.0, 0.0, 0.0682], ["N", 0.1667, 0.3333, 0.0682], ["N", 0.3333, 0.6667, 0.0682], ["N", 0.3333, 0.1667, 0.0682], ["N", 0.5, 0.5, 0.0682], ["N", 0.6667, 0.8333, 0.0682], ["N", 0.5, 0.0, 0.0682], ["N", 0.6667, 0.3333, 0.0682], ["N", 0.8333, 0.6667, 0.0682], ["N", 0.8333, 0.1667, 0.0682], ["Ga", 0.0, 0.5, 0.1095], ["Ga", 0.1667, 0.8333, 0.1095], ["Ga", 0.0, 0.0, 0.1095], ["Ga", 0.1667, 0.3333, 0.1095], ["Ga", 0.3333, 0.6667, 0.1095], ["Ga", 0.3333, 0.1667, 0.1095], ["Ga", 0.5, 0.5, 0.1095], ["Ga", 0.6667, 0.8333, 0.1095], ["Ga", 0.5, 0.0, 0.1095], ["Ga", 0.6667, 0.3333, 0.1095], ["Ga", 0.8333, 0.6667, 0.1095], ["Ga", 0.8333, 0.1667, 0.1095], ["N", 0.1667, 0.6667, 0.123], ["N", 0.3333, 1.0, 0.123], ["N", 0.1667, 0.1667, 0.123], ["N", 0.3333, 0.5, 0.123], ["N", 0.5, 0.8333, 0.123], ["N", 0.5, 0.3333, 0.123], ["N", 0.6667, 0.6667, 0.123], ["N", 0.8333, 1.0, 0.123], ["N", 0.6667, 0.1667, 0.123], ["N", 0.8333, 0.5, 0.123], ["N", 0.0, 0.8333, 0.123], ["N", 1.0, 0.3333, 0.123], ["Ga", 0.1667, 0.6667, 0.1642], ["Ga", 0.3333, 1.0, 0.1642], ["Ga", 0.1667, 0.1667, 0.1642], ["Ga", 0.3333, 0.5, 0.1642], ["Ga", 0.5, 0.8333, 0.1642], ["Ga", 0.5, 0.3333, 0.1642], ["Ga", 0.6667, 0.6667, 0.1642], ["Ga", 0.8333, 1.0, 0.1642], ["Ga", 0.6667, 0.1667, 0.1642], ["Ga", 0.8333, 0.5, 0.1642], ["Ga", 0.0, 0.8333, 0.1642], ["Ga", 1.0, 0.3333, 0.1642], ["N", 0.0, 0.5, 0.1777], ["N", 0.1667, 0.8333, 0.1777], ["N", 0.0, 0.0, 0.1777], ["N", 0.1667, 0.3333, 0.1777], ["N", 0.3333, 0.6667, 0.1777], ["N", 0.3333, 0.1667, 0.1777], ["N", 0.5, 0.5, 0.1777], ["N", 0.6667, 0.8333, 0.1777], ["N", 0.5, 0.0, 0.1777], ["N", 0.6667, 0.3333, 0.1777], ["N", 0.8333, 0.6667, 0.1777], ["N", 0.8333, 0.1667, 0.1777], ["Ga", 0.0, 0.5, 0.219], ["Ga", 0.1667, 0.8333, 0.219], ["Ga", 0.0, 0.0, 0.219], ["Ga", 0.1667, 0.3333, 0.219], ["Ga", 0.3333, 0.6667, 0.219], ["Ga", 0.3333, 0.1667, 0.219], ["Ga", 0.5, 0.5, 0.219], ["Ga", 0.6667, 0.8333, 0.219], ["Ga", 0.5, 0.0, 0.219], ["Ga", 0.6667, 0.3333, 0.219], ["Ga", 0.8333, 0.6667, 0.219], ["Ga", 0.8333, 0.1667, 0.219], ["N", 0.1667, 0.6667, 0.2325], ["N", 0.3333, 1.0, 0.2325], ["N", 0.1667, 0.1667, 0.2325], ["N", 0.3333, 0.5, 0.2325], ["N", 0.5, 0.8333, 0.2325], ["N", 0.5, 0.3333, 0.2325], ["N", 0.6667, 0.6667, 0.2325], ["N", 0.8333, 1.0, 0.2325], ["N", 0.6667, 0.1667, 0.2325], ["N", 0.8333, 0.5, 0.2325], ["N", 0.0, 0.8333, 0.2325], ["N", 1.0, 0.3333, 0.2325], ["H", 0.3333, 1.0, 0.2539], ["H", 0.1667, 0.1667, 0.2539], ["H", 0.3333, 0.5, 0.2539], ["H", 0.5, 0.8333, 0.2539], ["H", 0.6667, 0.6667, 0.2539], ["H", 0.6667, 0.1667, 0.2539], ["H", 0.8333, 0.5, 0.2539], ["H", 0.0, 0.8333, 0.2539], ["H", 1.0, 0.3333, 0.2539], ["O", 0.4627, 0.1826, 0.699], ["O", 0.6822, 0.9368, 0.854], ["Ti", 0.9494, 0.2165, 0.7175], ["O", 0.5208, 0.5583, 0.9611], ["O", 0.7639, 0.0762, 0.7196], ["Ti", 0.1561, 0.6558, 0.8373], ["O", 0.2031, 0.0747, 0.8812], ["Y", 0.1559, 0.9989, 0.8371], ["O", 0.8753, 0.8227, 0.7382], ["O", 0.1459, 0.5027, 0.9078], ["O", 0.262, 0.7777, 0.7298], ["O", 0.3612, 0.0424, 0.8087], ["O", 0.4219, 0.1664, 0.9228], ["O", 0.8171, 0.8821, 0.6795], ["Ti", 0.4055, 0.8417, 0.6513], ["O", 0.1082, 0.4437, 0.8269], ["O", 0.7561, 0.2803, 0.6765], ["O", 0.0233, 0.9495, 0.6285], ["O", 0.825, 0.1827, 0.6293], ["O", 0.2376, 0.818, 0.6661], ["Y", 0.282, 0.2318, 0.7211], ["O", 0.6975, 0.9291, 0.9127], ["Y", 0.3052, 0.9609, 0.8956], ["O", 0.9182, 0.8905, 0.8458], ["O", 0.3225, 0.6545, 0.8537], ["Y", 0.0282, 0.7553, 0.6476], ["Ti", 0.9755, 0.8082, 0.9396], ["N", 0.9256, 0.368, 0.7287], ["Ti", 0.3195, 0.5891, 0.8891], ["Y", 0.1834, 0.2113, 0.9106], ["O", 0.0929, 0.7992, 0.913], ["Y", 0.6625, 0.5398, 0.9356], ["O", 0.8472, 0.1501, 0.9622], ["O", 0.85, 0.229, 0.8505], ["O", 0.6708, 0.3359, 0.6276], ["Ti", 0.8242, 0.338, 0.643], ["O", 0.8476, 0.3242, 0.7933], ["Y", 0.0647, 0.5965, 0.711], ["O", 0.4376, 0.3648, 0.7508], ["O", 0.5384, 0.0654, 0.7528], ["O", 0.1275, 0.8172, 0.9642], ["Y", 0.7034, 0.0953, 0.8838], ["Y", 0.4626, 0.1938, 0.7732], ["O", 0.0062, 0.624, 0.7564], ["O", 0.5198, 0.0267, 0.96], ["Y", 0.1697, 0.6756, 0.9375], ["Y", 0.1167, 0.1302, 0.6566], ["O", 0.9805, 0.5103, 0.6313], ["Ti", 0.5752, 0.1887, 0.9403], ["Ti", 0.938, 0.8487, 0.7016], ["O", 0.8215, 0.6572, 0.6282], ["N", 0.9912, 0.9776, 0.9546], ["Y", 0.3114, 0.4851, 0.6589], ["Y", 0.9734, 0.3313, 0.9331], ["Y", 0.648, 0.9423, 0.7622], ["Y", 0.1938, 0.8258, 0.7716], ["O", 0.7004, 0.8643, 0.9646], ["Y", 0.6662, 0.222, 0.7197], ["Y", 0.8677, 0.0495, 0.8281], ["Y", 0.4403, 0.9166, 0.8322], ["Y", 0.5159, 0.7591, 0.9381], ["Ti", 0.2145, 0.3586, 0.8379], ["O", 0.2539, 0.3802, 0.8767], ["Y", 0.6797, 0.6861, 0.6558], ["N", 0.9273, 0.6826, 0.6884], ["O", 0.5129, 0.604, 0.6882], ["O", 0.4997, 0.4883, 0.633], ["O", 0.3441, 0.6722, 0.6307], ["O", 0.7321, 0.2459, 0.9184], ["O", 0.9707, 0.1899, 0.6804], ["O", 0.5099, 0.8872, 0.6855], ["O", 0.2163, 0.8357, 0.8537], ["O", 0.4971, 0.0391, 0.8712], ["Ti", 0.8751, 0.4352, 0.7611], ["N", 0.4915, 0.0009, 0.6326], ["O", 0.3091, 0.3018, 0.6777], ["O", 0.047, 0.8714, 0.7964], ["O", 0.9595, 0.1444, 0.9108], ["O", 0.8469, 0.0118, 0.7838], ["O", 0.6607, 0.8463, 0.6324], ["O", 0.1095, 0.1737, 0.8276], ["O", 0.5425, 0.7141, 0.7511], ["O", 0.1575, 0.3157, 0.955], ["O", 0.3624, 0.4335, 0.8171], ["O", 0.657, 0.6521, 0.8413], ["Y", 0.4816, 0.2801, 0.6562], ["O", 0.3539, 0.7627, 0.9081], ["Y", 0.3036, 0.9611, 0.7042], ["Y", 0.527, 0.6456, 0.8064], ["N", 0.9561, 0.5669, 0.8351], ["O", 0.1593, 0.3217, 0.6305], ["O", 0.2233, 0.5463, 0.6946], ["O", 0.8129, 0.7363, 0.9146], ["O", 0.8399, 0.656, 0.9629], ["Y", 0.7195, 0.7868, 0.8767], ["Ti", 0.8425, 0.0068, 0.9408], ["Ti", 0.9206, 0.3848, 0.8277], ["O", 0.336, 0.6968, 0.9646], ["O", 0.6363, 0.3484, 0.9621], ["O", 0.3136, 0.1556, 0.6303], ["O", 0.2446, 0.7295, 0.8052], ["N", 0.6977, 0.3884, 0.7506], ["N", 0.1219, 0.9953, 0.6949], ["Y", 0.6421, 0.566, 0.7446], ["O", 0.5515, 0.8591, 0.8021], ["Y", 0.8509, 0.6949, 0.8193], ["O", 0.6943, 0.6266, 0.7866], ["Y", 0.7385, 0.0233, 0.6675], ["Y", 0.012, 0.9962, 0.7637], ["Y", 0.4188, 0.6998, 0.7141], ["O", 0.2569, 0.0473, 0.7502], ["O", 0.0023, 0.4954, 0.9614], ["O", 0.4966, 0.621, 0.9019], ["O", 0.0765, 0.1907, 0.7381]]}, "definitions": "The barrier for holes is the channel's valence edge less the insulator's, and that for electrons is the insulator's conduction edge less the channel's. By our own rule, the glass's valence edge passes over one filled level for every 20 anions, which in oxides usually puts it 0.2 to 0.7 eV under the highest, and with nitrogen can put it further. Its conduction edge passes over up to as many empty levels that are spread over fewer than ten atoms.", "run_times": ["r²SCAN and HSE06 on the channel's crystal (4 atoms): 11 s on 16 vCPUs (Intel Xeon).", "melt, quench and vibrations of the glass with PET-MAD, 6 runs (103 atoms): 1,602 to 2,187 s each on 4 vCPUs (AMD EPYC).", "r²SCAN relaxation of the glass in the DFT code, 6 runs (103 atoms): 245 to 1,110 s each on 16 vCPUs (AMD EPYC, Intel Xeon).", "levels of the glass in the DFT code, once with HSE06 and twice with dielectric-dependent PBE0, 6 runs (103 atoms): 384 to 641 s each on 16 vCPUs (Intel Xeon).", "melt and quench of the insulator on the channel with PET-MAD, 10 runs (282 atoms): 990 to 2,743 s each on 16 vCPUs (AMD EPYC).", "r²SCAN relaxation of the stack in the DFT code, 10 runs (372 atoms): 400 to 1,207 s each on 16 vCPUs (AMD EPYC, Intel Xeon)."]}